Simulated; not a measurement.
{"formula": "CaYSe2F", "space_group": "P4/nmm", "property": "effective masses", "method": {"name": "r²SCAN without spin–orbit coupling or phonons, as the bare bands' conductivity masses, averaged over each edge's carriers at 300 K", "program": "The DFT code and BoltzTraP2 26.3.1"}, "notes": ["A carrier's mass is the harmonic mean over directions.", "The distance to the next band is the least at one k-point, among the states within 0.1 eV of the edge.", "Spin–orbit coupling splits a degenerate valence top, and can make the holes' density-of-states mass lighter.", "Values are capped at 50 mₑ. A heavier mass is only rough, and the interpolation's noise can make it far too light."], "caution": "Some of these results are doubtful; see the notes after them.", "structure": {"origin_choice": 2, "cell": {"a": 4.003, "c": 14.216}, "sites": [["Ca", "2c", 0.25, 0.25, 0.0887], ["Y", "2c", 0.25, 0.25, 0.6292], ["Se", "2c", 0.25, 0.25, 0.4093], ["Se", "2c", 0.25, 0.25, 0.8124], ["F", "2a", 0.75, 0.25, 0]], "relaxed_in": "r²SCAN", "starting_structure": "a calculated one from the Alexandria database"}, "values": {"electron_mass_mₑ": 0.36, "electron_masses_by_direction_mₑ": {"in the ab plane": 0.24, "along c": "over 50"}, "electron_density_of_states_mass_mₑ": 0.78, "effective_density_of_conduction_states_at_300_K_per_cm3": 1.7e+19, "conduction_bottom_at": "Γ", "distance_to_the_next_conduction_band_eV": 0.45, "hole_mass_mₑ": 1.1, "hole_masses_by_direction_mₑ": {"in the ab plane": 0.72, "along c": "over 50"}, "hole_density_of_states_mass_mₑ": 7.0, "effective_density_of_valence_states_at_300_K_per_cm3": 4.7e+20, "valence_top_at": "R", "distance_to_the_next_valence_band_eV": 0.0}, "ground_state": {"method": "r²SCAN", "program": "dft", "energy_above_hull_meV_per_atom": 108, "magnetic_order": "none"}, "notes_on_the_results": {"notes": ["Electrons, whose edge lies at Γ: 0.24 mₑ in the ab plane and over 23000 along c, with a harmonic mean of 0.36. Their density-of-states mass, with all bands and valleys, is 0.78 mₑ. At the edge's own wavevector, the next band lies 0.46 eV higher. Among the states within 0.1 eV of the edge, that vertical distance falls to about 0.45 eV.", "Holes, whose edge lies at R: 0.72 mₑ in the ab plane and 210 along c, with a harmonic mean of 1.07. Their density-of-states mass, with all bands and valleys, is 7.04 mₑ. Two bands meet at the edge, to within 5 meV.", "The gap of these bands, 0.14 eV, is well under HSE06's with spin–orbit coupling, 0.48, so a light band's mass is probably too light.", "The remaining notes are on the crystal's structure and ground state.", "In r²SCAN, a gap as narrow as this crystal's is often half the real one, or less."], "on_the_method": {"known_error": "These bands' gap is far from HSE06's, which our tests don't cover, and a light band's mass can then be off by a factor of two or more."}}, "run_times": {"this_property": ["r²SCAN single point with band energies, 2 runs (10 atoms, 128 k-points): 10 s (bands at 2 k-points) and 15 s (bands at 33 k-points) on 4 vCPUs (AMD EPYC).", "r²SCAN single point with band energies, 5 runs (10 atoms, 128 k-points): from 7 s (bands at 154 k-points) to 13 s (bands at 320 k-points) on 16 vCPUs (AMD EPYC), summing to 58 s.", "BoltzTraP2, band interpolation and Boltzmann transport (10 atoms, 6 bands, 517 irreducible k-points): 13 s on 4 vCPUs (AMD EPYC).", "Together these used 18 vCPU-minutes."]}}